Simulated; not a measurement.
{"formula": "K2B2S7", "space_group": "C2/c", "property": "lattice thermal conductivity", "of": {"temperature_K": 600}, "method": {"name": "the phonons' Boltzmann equation with three-phonon, four-phonon and isotope scattering, and wave-like tunnelling between branches, on forces from r²SCAN", "program": "The DFT code, phono3py 4.13 and FourPhonon 1.3, with our own scripts for the force constants", "known_error": "In our test of r²SCAN near 300 K on 7 crystals with such strongly damped phonons, it was typically a factor of 1.4 from the measured value, and mostly too low."}, "notes": ["The conductivity is a mean over directions, for the perfect lattice as it is at 0 K, whether or not that survives to this temperature.", "The force constants were fitted to the forces in 70 randomly displaced supercells, with Born charges found by perturbation theory with r²SCAN.", "The strongest bonds set the cubic forces' share, which says little of a loosely held atom.", "The carriers' medians are weighted by the heat that each mode carries, and that of the free path needn't be the product of the other two. These medians follow whichever modes still carry the heat, so more scattering can raise them.", "The carriers' speed along a direction is only its part that way, and the figures that name no direction are of the mean.", "Branches are counted from the lowest at each wavevector.", "The phonons' mesh has 270 wavevectors, and a listed mode's share of the heat is that of all its equivalent wavevectors together. The modes nearest Γ also stand for the longer waves that the mesh misses, so their shares, and those of the lowest frequencies, depend on the mesh. The four-phonon rates are sampled at random, so the lifetime and share of a mode that is scattered mostly that way can be far off.", "Tunnelling between branches is in the conductivity, and is left out of the shares of the heat and of the medians.", "An element's sites are numbered in the order in which the structure lists them.", "Wavevectors q are in the reciprocal axes of the conventional cell.", "The remaining notes are on the crystal's structure and ground state.", "The gap in r²SCAN is typically 20 to 30% too narrow, by our tests."], "caution": "Some of these results are doubtful; see the notes after them.", "structure": {"cell": {"a": 14.943, "b": 6.846, "c": 11.811, "beta": 123.06}, "sites": [["K", "8f", 0.1012, 0.2307, 0.0228], ["B", "8f", 0.1164, 0.2756, 0.3512], ["S", "4e", 0, 0.4552, 0.25], ["S", "8f", 0.0773, 0.02, 0.2704], ["S", "8f", 0.1368, 0.2943, 0.5253], ["S", "8f", 0.2305, 0.3769, 0.3408]], "relaxed_in": "r²SCAN", "starting_structure": "a measured one from the Crystallography Open Database"}, "values": {"conductivity_W_per_m_K": 0.72, "conductivity_by_axis_W_per_m_K": {"a": 0.76, "b": 0.43, "c": 0.55}, "principal_conductivities_W_per_m_K": [0.43, 0.46, 1.3], "isotopically_pure_conductivity_W_per_m_K": 0.72, "conductivity_in_100_nm_grains_W_per_m_K": 0.67, "conductivity_by_axis_within_one_100_nm_grain_W_per_m_K": {"a": 0.71, "b": 0.4, "c": 0.51}, "frequency_below_which_heat_is_carried_in_100_nm_grains_cm-1": {"50%": 38, "90%": 180}, "percent_of_heat_by_the_lowest_three_branches_in_100_nm_grains": 62, "lattice_thermal_diffusivity_mm2_per_s": 0.43, "isochoric_heat_capacity_MJ_per_m3_K": 1.69, "heat_carriers": {"median_free_path_nm": 6.3, "median_speed_km_per_s": 2.2, "median_lifetime_ps": 2.7, "percent_of_heat_capacity_that_carries_half_the_heat": 0.87}, "heat_carriers_along_the_best_direction": {"median_speed_km_per_s": 2.0, "median_lifetime_ps": 1.8, "percent_of_heat_capacity_that_carries_half_the_heat": 0.92}, "heat_carriers_along_the_worst_direction": {"median_speed_km_per_s": 1.4, "median_lifetime_ps": 4.2, "percent_of_heat_capacity_that_carries_half_the_heat": 0.22}, "frequency_below_which_heat_is_carried_cm-1": {"50%": 36, "90%": 174}, "percent_of_heat_by_frequency_cm-1": {"0 to 50": 64, "50 to 100": 16, "100 to 150": 7, "150 to 200": 6, "200 to 250": 2, "250 to 300": 2, "over 300": 3}, "percent_of_heat_by_branch": {"1": 20, "2": 23, "3": 23, "4": 3, "5": 4, "6": 1, "7 to 66": 26}, "modes_that_carry_the_most_heat": [{"branch": 3, "at": "q = (0, 0, 1/5)", "equivalent_wavevectors": 2, "frequency_cm-1": 33, "speed_km_per_s": 5.2, "lifetime_ps": 5.7, "percent_of_heat": 4.0}, {"branch": 3, "at": "q = (1/3, 0, −1/5)", "equivalent_wavevectors": 2, "frequency_cm-1": 30, "speed_km_per_s": 5.3, "lifetime_ps": 4.0, "percent_of_heat": 3.3}, {"branch": 3, "at": "q = (1/3, 1/9, −1/5)", "equivalent_wavevectors": 4, "frequency_cm-1": 32, "speed_km_per_s": 4.4, "lifetime_ps": 3.7, "percent_of_heat": 3.1}, {"branch": 3, "at": "q = (0, 1/9, 1/5)", "equivalent_wavevectors": 4, "frequency_cm-1": 37, "speed_km_per_s": 4.5, "lifetime_ps": 3.4, "percent_of_heat": 2.9}, {"branch": 3, "at": "q = (0, 1/9, 0)", "equivalent_wavevectors": 2, "frequency_cm-1": 19, "speed_km_per_s": 3.4, "lifetime_ps": 12, "percent_of_heat": 2.7}, {"branch": 2, "at": "q = (0, 1/9, 1/5)", "equivalent_wavevectors": 4, "frequency_cm-1": 23, "speed_km_per_s": 2.6, "lifetime_ps": 8.9, "percent_of_heat": 2.4}, {"branch": 2, "at": "q = (1/3, 0, −1/5)", "equivalent_wavevectors": 2, "frequency_cm-1": 20, "speed_km_per_s": 2.9, "lifetime_ps": 10, "percent_of_heat": 2.4}, {"branch": 2, "at": "q = (1/3, 1/9, −1/5)", "equivalent_wavevectors": 4, "frequency_cm-1": 26, "speed_km_per_s": 2.8, "lifetime_ps": 5.8, "percent_of_heat": 2.0}], "heat_capacity_weighted_anharmonic_linewidth_percent_of_frequency": 7.6, "that_linewidth_without_four_phonon_scattering_percent": 4.2, "cubic_forces_at_classical_thermal_displacements_percent_of_harmonic": 23, "four_phonon_percent_of_heat_carrying_phonons_scattering": 22, "tunnelling_percent_of_conductivity": 37}, "ground_state": {"method": "r²SCAN", "program": "dft", "energy_above_hull_meV_per_atom": 0, "magnetic_order": "none"}, "notes_on_the_results": {"notes": ["The direction of the lowest principal value lies along b.", "The conductivity would be 20% higher without four-phonon scattering, and unchanged in the relaxation-time approximation.", "Our own correction for the longest sound waves, which phono3py's mesh samples poorly, gives 10% of the conductivity.", "The grains' walls are taken to scatter every phonon. The conductivity in grains includes 0.27 W/(m K) of tunnelling, which was calculated again with the walls' scattering added to the modes' widths. The values by axis within one grain include tunnelling.", "Tunnelling isn't calculated again for the mean values without four-phonon scattering and with one isotope of each element, but is held at 0.27 W/(m K).", "By the fitted force constants, the lowest optical mode at Γ is 50 cm⁻¹, with 94% of its kinetic energy on S (39% on S1 and 27% on S4); and the lowest mode of the waves that double the cell, at q = (1/2, 1/2, 1/2), is 32 cm⁻¹, moving the atoms mostly along a, with 76% of its kinetic energy on S (23% on S4 and 23% on S3) and 16% on K. Under 40 cm⁻¹ the fit can be off by tens of cm⁻¹, and can hide a weak instability. A mode can be low because its atoms are heavy, so these shares needn't show which atom is held most loosely.", "At 600 K its phonons are strongly damped. Heat then also shifts their frequencies, which is left out, and can change the value by a third or more.", "A separate calculation of its harmonic spectrum, by frozen waves, found no imaginary mode at its own wavevectors."]}, "run_times": {"this_property": ["Drawing of randomly displaced supercells: 2 s on 4 vCPUs (AMD EPYC).", "r²SCAN single point, 74 runs: from 7 s (66 atoms, 4 k-points) to 28 s (110 atoms, 2×2×2 k-mesh) on 16 vCPUs (AMD EPYC), summing to 19 min.", "r²SCAN DFPT permittivity and Born charges with their ground state (22 atoms, 24 k-points, further k-points of its own for the field's response): 26 s on 16 vCPUs (AMD EPYC).", "phono3py and FourPhonon, phonon Boltzmann transport with three-phonon scattering and randomly sampled four-phonon processes, after a fit of force constants to given forces (22 atoms, 270 three-phonon q-points): 8.6 min on 16 vCPUs (AMD EPYC).", "Together these used 7.4 vCPU-hours."]}}